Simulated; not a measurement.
{"material": "amorphous Al₀.₆Y₀.₄O₁.₅ on 4H-SiC", "family": "amorphous insulators on GaN and silicon carbide", "design": {"channel": "4H-SiC", "host": "Al", "guest": "Y", "share": 0.4, "nitrogen": 0}, "what": "one periodic stack of amorphous Al₀.₆Y₀.₄O₁.₅ and 4H-SiC(0001), with two interfaces", "formula": "Al25Y17C120H24O75Si120", "method": "Quenched from the melt with the learned potential PET-MAD, and partly relaxed in r²SCAN with the channel's inner planes held. The barriers use this stack's line-up, HSE06 edges for the channel, and dielectric-dependent PBE0 edges for the vibrating glass. The channel is two mirrored halves, whose backs are capped with hydrogen and face each other across a gap.", "check_against_measurements": {"summary": "Barriers for holes were compared with 18 photoemission values from three groups, mostly of simple oxides on GaN. A change of insulator within one group's values was 0.63 eV off, against 1.03 eV for predicting no change, but among the metal oxides alone it was hardly better than predicting no change. Barriers for electrons failed the same check (1.6 eV off, no better than no change), and oxynitrides, the interface's own dipole and the other properties are unchecked.", "properties": {"barrier for holes": {"bar": "missed, with an error in a change of 0.63 eV, where 0.5 was allowed and predicting no change gives 1.03", "least_change_taken_as_resolved": "0.65 eV"}}, "failed": {"barrier for electrons": "an error in a change of 1.63 eV, against a bar of 0.50 and 1.60 for predicting no change"}}, "known_limit": "Against 12 measured cases on GaN and SiC, ten of this method's conduction edges were within about 0.8 eV, as often high as low. MgO's was about 3 eV too low, and that of an oxide of Al and Ti 1.5 eV too high. So a change in the barrier for electrons between insulators was no better than predicting none.", "caveats": ["By our own rule, a cell is partly crystallised if its cations' strongest Bragg peak is over half a perfect crystal's. Glassy ones have 0.15 to 0.4 of it, and some lie between.", "The hybrid's gaps of these glasses can miss those of real films by about 2 eV either way. Silica's is 9.9 eV against a measured 8.9 (Afanas'ev and Stesmans, 2000), and MgO's barriers on GaN are 2.3 eV for holes and 0.1 for electrons, against a measured 1.2 and 2.8 (Supardan and colleagues, 2019)."], "against_photoemission": "This very pair wasn't compared. In the check's Al₂O₃ on 4H-SiC, the insulator's conduction edge over the channel's valence edge is 0.82 eV below one group's measured value, and the barrier for holes is 0.71 eV above one group's measured value. This design may miss by another amount.", "quench_ps": 13.8, "partly_crystallised": false, "strongest_bragg_peak_of_the_cations": 0.35, "barriers_ev": {"electrons": 0.853, "holes": 2.645}, "r2scan_gap_at_one_k_point_ev": 2.996, "largest_force_left_ev_angstrom": 0.084, "structure_from_learned_potential": {"lattice_angstrom": [[9.228, 5.328, 0.0], [-9.228, 5.328, 0.0], [0.0, 0.0, 45.123]], "sites_fractional": [["Si", 0.0043, 0.5051, 0.6075], ["Si", 0.1748, 0.8374, 0.609], ["Si", 0.0026, 0.0051, 0.6092], ["Si", 0.1682, 0.3366, 0.6067], ["Si", 0.3403, 0.6704, 0.6061], ["Si", 0.3361, 0.1729, 0.6074], ["Si", 0.4995, 0.4984, 0.6046], ["Si", 0.6681, 0.8365, 0.6068], ["Si", 0.5017, 0.0095, 0.6083], ["Si", 0.6661, 0.3356, 0.6075], ["Si", 0.8362, 0.6661, 0.6096], ["Si", 0.8369, 0.1703, 0.608], ["C", 0.1714, 0.6699, 0.5937], ["C", 0.3356, 0.0058, 0.5939], ["C", 0.168, 0.1692, 0.5938], ["C", 0.3338, 0.5013, 0.592], ["C", 0.5035, 0.8411, 0.5937], ["C", 0.5019, 0.3342, 0.5922], ["C", 0.6694, 0.6688, 0.594], ["C", 0.8355, 0.0025, 0.594], ["C", 0.6704, 0.1708, 0.594], ["C", 0.8349, 0.5011, 0.5942], ["C", 0.0034, 0.8361, 0.5958], ["C", 0.0017, 0.3364, 0.5938], ["Si", 0.1673, 0.6673, 0.5517], ["Si", 0.3335, 0.0009, 0.5518], ["Si", 0.1667, 0.1666, 0.5517], ["Si", 0.3328, 0.4999, 0.5508], ["Si", 0.5006, 0.8352, 0.5516], ["Si", 0.5003, 0.333, 0.5509], ["Si", 0.6677, 0.6673, 0.5517], ["Si", 0.8336, 0.0003, 0.5518], ["Si", 0.6674, 0.1673, 0.5518], ["Si", 0.8334, 0.5002, 0.5519], ["Si", 0.0006, 0.8339, 0.5527], ["Si", 0.0, 0.3338, 0.5516], ["C", 0.1667, 0.5, 0.5377], ["C", 0.3333, 0.8333, 0.5377], ["C", 0.1667, 1.0, 0.5377], ["C", 0.3333, 0.3333, 0.5377], ["C", 0.5, 0.6667, 0.5377], ["C", 0.5, 0.1667, 0.5377], ["C", 0.6667, 0.5, 0.5377], ["C", 0.8333, 0.8333, 0.5377], ["C", 0.6667, 1.0, 0.5377], ["C", 0.8333, 0.3333, 0.5377], ["C", 0.0, 0.6667, 0.5377], ["C", 0.0, 0.1667, 0.5377], ["Si", 0.1667, 0.5, 0.4957], ["Si", 0.3333, 0.8333, 0.4957], ["Si", 0.1667, 1.0, 0.4957], ["Si", 0.3333, 0.3333, 0.4957], ["Si", 0.5, 0.6667, 0.4957], ["Si", 0.5, 0.1667, 0.4957], ["Si", 0.6667, 0.5, 0.4957], ["Si", 0.8333, 0.8333, 0.4957], ["Si", 0.6667, 1.0, 0.4957], ["Si", 0.8333, 0.3333, 0.4957], ["Si", 0.0, 0.6667, 0.4957], ["Si", 0.0, 0.1667, 0.4957], ["C", 0.1667, 0.6667, 0.4817], ["C", 0.3333, 0.0, 0.4817], ["C", 0.1667, 0.1667, 0.4817], ["C", 0.3333, 0.5, 0.4817], ["C", 0.5, 0.8333, 0.4817], ["C", 0.5, 0.3333, 0.4817], ["C", 0.6667, 0.6667, 0.4817], ["C", 0.8333, 0.0, 0.4817], ["C", 0.6667, 0.1667, 0.4817], ["C", 0.8333, 0.5, 0.4817], ["C", 0.0, 0.8333, 0.4817], ["C", 0.0, 0.3333, 0.4817], ["Si", 0.1667, 0.6667, 0.4399], ["Si", 0.3333, 0.0, 0.4399], ["Si", 0.1667, 0.1667, 0.4399], ["Si", 0.3333, 0.5, 0.4399], ["Si", 0.5, 0.8333, 0.4399], ["Si", 0.5, 0.3333, 0.4399], ["Si", 0.6667, 0.6667, 0.4399], ["Si", 0.8333, 0.0, 0.4399], ["Si", 0.6667, 0.1667, 0.4399], ["Si", 0.8333, 0.5, 0.4399], ["Si", 0.0, 0.8333, 0.4399], ["Si", 0.0, 0.3333, 0.4399], ["C", 1.0, 0.5, 0.4261], ["C", 0.1667, 0.8333, 0.4261], ["C", 0.0, 0.0, 0.4261], ["C", 0.1667, 0.3333, 0.4261], ["C", 0.3333, 0.6667, 0.4261], ["C", 0.3333, 0.1667, 0.4261], ["C", 0.5, 0.5, 0.4261], ["C", 0.6667, 0.8333, 0.4261], ["C", 0.5, 1.0, 0.4261], ["C", 0.6667, 0.3333, 0.4261], ["C", 0.8333, 0.6667, 0.4261], ["C", 0.8333, 0.1667, 0.4261], ["Si", 1.0, 0.5, 0.3841], ["Si", 0.1667, 0.8333, 0.3841], ["Si", 0.0, 0.0, 0.3841], ["Si", 0.1667, 0.3333, 0.3841], ["Si", 0.3333, 0.6667, 0.3841], ["Si", 0.3333, 0.1667, 0.3841], ["Si", 0.5, 0.5, 0.3841], ["Si", 0.6667, 0.8333, 0.3841], ["Si", 0.5, 1.0, 0.3841], ["Si", 0.6667, 0.3333, 0.3841], ["Si", 0.8333, 0.6667, 0.3841], ["Si", 0.8333, 0.1667, 0.3841], ["C", 0.1667, 0.6667, 0.3701], ["C", 0.3333, 0.0, 0.3701], ["C", 0.1667, 0.1667, 0.3701], ["C", 0.3333, 0.5, 0.3701], ["C", 0.5, 0.8333, 0.3701], ["C", 0.5, 0.3333, 0.3701], ["C", 0.6667, 0.6667, 0.3701], ["C", 0.8333, 0.0, 0.3701], ["C", 0.6667, 0.1667, 0.3701], ["C", 0.8333, 0.5, 0.3701], ["C", 0.0, 0.8333, 0.3701], ["C", 0.0, 0.3333, 0.3701], ["H", 0.1667, 0.6667, 0.3464], ["H", 0.3333, 0.0, 0.3464], ["H", 0.1667, 0.1667, 0.3464], ["H", 0.3333, 0.5, 0.3464], ["H", 0.5, 0.8333, 0.3464], ["H", 0.5, 0.3333, 0.3464], ["H", 0.6667, 0.6667, 0.3464], ["H", 0.8333, 0.0, 0.3464], ["H", 0.6667, 0.1667, 0.3464], ["H", 0.8333, 0.5, 0.3464], ["H", 0.0, 0.8333, 0.3464], ["H", 0.0, 0.3333, 0.3464], ["Si", 0.0008, 0.5044, 0.9975], ["Si", 0.1637, 0.8347, 0.9992], ["Si", 0.9938, 0.0014, 0.9984], ["Si", 0.1693, 0.3385, 0.9994], ["Si", 0.3411, 0.6679, 0.9994], ["Si", 0.3326, 0.1685, 0.0003], ["Si", 0.5026, 0.5001, 0.0027], ["Si", 0.668, 0.8403, 0.0003], ["Si", 0.4947, 0.0002, 0.0016], ["Si", 0.6673, 0.3344, 0.9999], ["Si", 0.8311, 0.6691, 0.9993], ["Si", 0.8347, 0.173, 0.0002], ["C", 0.1702, 0.6686, 0.0119], ["C", 0.3294, 0.0011, 0.0143], ["C", 0.1648, 0.1685, 0.0125], ["C", 0.3347, 0.5013, 0.0146], ["C", 0.5001, 0.8355, 0.0144], ["C", 0.5014, 0.3326, 0.0148], ["C", 0.6667, 0.6718, 0.0139], ["C", 0.8324, 0.0052, 0.0143], ["C", 0.6659, 0.168, 0.0136], ["C", 0.8338, 0.5017, 0.013], ["C", 0.9985, 0.836, 0.0133], ["C", 0.002, 0.3384, 0.013], ["Si", 0.1671, 0.6668, 0.0549], ["Si", 0.332, 0.9999, 0.056], ["Si", 0.166, 0.1667, 0.0552], ["Si", 0.3331, 0.5002, 0.0562], ["Si", 0.4998, 0.8332, 0.0561], ["Si", 0.5005, 0.3329, 0.0563], ["Si", 0.6672, 0.6681, 0.0558], ["Si", 0.8333, 0.0009, 0.0559], ["Si", 0.6668, 0.1671, 0.0558], ["Si", 0.8337, 0.5003, 0.0552], ["Si", 0.9998, 0.834, 0.0553], ["Si", 0.0005, 0.3344, 0.0554], ["C", 0.1667, 0.5, 0.0696], ["C", 0.3333, 0.8333, 0.0696], ["C", 0.1667, 1.0, 0.0696], ["C", 0.3333, 0.3333, 0.0696], ["C", 0.5, 0.6667, 0.0696], ["C", 0.5, 0.1667, 0.0696], ["C", 0.6667, 0.5, 0.0696], ["C", 0.8333, 0.8333, 0.0696], ["C", 0.6667, 1.0, 0.0696], ["C", 0.8333, 0.3333, 0.0696], ["C", 0.0, 0.6667, 0.0696], ["C", 0.0, 0.1667, 0.0696], ["Si", 0.1667, 0.5, 0.1116], ["Si", 0.3333, 0.8333, 0.1116], ["Si", 0.1667, 1.0, 0.1116], ["Si", 0.3333, 0.3333, 0.1116], ["Si", 0.5, 0.6667, 0.1116], ["Si", 0.5, 0.1667, 0.1116], ["Si", 0.6667, 0.5, 0.1116], ["Si", 0.8333, 0.8333, 0.1116], ["Si", 0.6667, 1.0, 0.1116], ["Si", 0.8333, 0.3333, 0.1116], ["Si", 0.0, 0.6667, 0.1116], ["Si", 0.0, 0.1667, 0.1116], ["C", 0.1667, 0.6667, 0.1256], ["C", 0.3333, 0.0, 0.1256], ["C", 0.1667, 0.1667, 0.1256], ["C", 0.3333, 0.5, 0.1256], ["C", 0.5, 0.8333, 0.1256], ["C", 0.5, 0.3333, 0.1256], ["C", 0.6667, 0.6667, 0.1256], ["C", 0.8333, 0.0, 0.1256], ["C", 0.6667, 0.1667, 0.1256], ["C", 0.8333, 0.5, 0.1256], ["C", 0.0, 0.8333, 0.1256], ["C", 0.0, 0.3333, 0.1256], ["Si", 0.1667, 0.6667, 0.1674], ["Si", 0.3333, 0.0, 0.1674], ["Si", 0.1667, 0.1667, 0.1674], ["Si", 0.3333, 0.5, 0.1674], ["Si", 0.5, 0.8333, 0.1674], ["Si", 0.5, 0.3333, 0.1674], ["Si", 0.6667, 0.6667, 0.1674], ["Si", 0.8333, 0.0, 0.1674], ["Si", 0.6667, 0.1667, 0.1674], ["Si", 0.8333, 0.5, 0.1674], ["Si", 0.0, 0.8333, 0.1674], ["Si", 0.0, 0.3333, 0.1674], ["C", 1.0, 0.5, 0.1812], ["C", 0.1667, 0.8333, 0.1812], ["C", 0.0, 0.0, 0.1812], ["C", 0.1667, 0.3333, 0.1812], ["C", 0.3333, 0.6667, 0.1812], ["C", 0.3333, 0.1667, 0.1812], ["C", 0.5, 0.5, 0.1812], ["C", 0.6667, 0.8333, 0.1812], ["C", 0.5, 1.0, 0.1812], ["C", 0.6667, 0.3333, 0.1812], ["C", 0.8333, 0.6667, 0.1812], ["C", 0.8333, 0.1667, 0.1812], ["Si", 1.0, 0.5, 0.2232], ["Si", 0.1667, 0.8333, 0.2232], ["Si", 0.0, 0.0, 0.2232], ["Si", 0.1667, 0.3333, 0.2232], ["Si", 0.3333, 0.6667, 0.2232], ["Si", 0.3333, 0.1667, 0.2232], ["Si", 0.5, 0.5, 0.2232], ["Si", 0.6667, 0.8333, 0.2232], ["Si", 0.5, 1.0, 0.2232], ["Si", 0.6667, 0.3333, 0.2232], ["Si", 0.8333, 0.6667, 0.2232], ["Si", 0.8333, 0.1667, 0.2232], ["C", 0.1667, 0.6667, 0.2372], ["C", 0.3333, 0.0, 0.2372], ["C", 0.1667, 0.1667, 0.2372], ["C", 0.3333, 0.5, 0.2372], ["C", 0.5, 0.8333, 0.2372], ["C", 0.5, 0.3333, 0.2372], ["C", 0.6667, 0.6667, 0.2372], ["C", 0.8333, 0.0, 0.2372], ["C", 0.6667, 0.1667, 0.2372], ["C", 0.8333, 0.5, 0.2372], ["C", 0.0, 0.8333, 0.2372], ["C", 0.0, 0.3333, 0.2372], ["H", 0.1667, 0.6667, 0.2609], ["H", 0.3333, 0.0, 0.2609], ["H", 0.1667, 0.1667, 0.2609], ["H", 0.3333, 0.5, 0.2609], ["H", 0.5, 0.8333, 0.2609], ["H", 0.5, 0.3333, 0.2609], ["H", 0.6667, 0.6667, 0.2609], ["H", 0.8333, 0.0, 0.2609], ["H", 0.6667, 0.1667, 0.2609], ["H", 0.8333, 0.5, 0.2609], ["H", 0.0, 0.8333, 0.2609], ["H", 0.0, 0.3333, 0.2609], ["O", 0.179, 0.7036, 0.8075], ["O", 0.1007, 0.9017, 0.9038], ["O", 0.6475, 0.2076, 0.6942], ["Y", 0.0572, 0.4644, 0.8168], ["Al", 0.8566, 0.4689, 0.8835], ["Y", 0.0288, 0.0347, 0.8779], ["O", 0.8839, 0.8255, 0.7294], ["O", 0.8162, 0.9857, 0.8461], ["Al", 0.3242, 0.3382, 0.6659], ["O", 0.0104, 0.5116, 0.6438], ["O", 0.8042, 0.3129, 0.9063], ["O", 0.7595, 0.6992, 0.8428], ["Al", 0.4975, 0.5293, 0.7122], ["Al", 0.7955, 0.0767, 0.8137], ["O", 0.3058, 0.3037, 0.8087], ["O", 0.3821, 0.6686, 0.9625], ["O", 0.4693, 0.3477, 0.6922], ["Y", 0.4304, 0.8482, 0.8076], ["O", 0.6455, 0.7603, 0.8963], ["O", 0.344, 0.1745, 0.9638], ["O", 0.7717, 0.5668, 0.8946], ["O", 0.2374, 0.4978, 0.8462], ["O", 0.4823, 0.4887, 0.6408], ["O", 0.6676, 0.8663, 0.9635], ["Al", 0.4961, 0.204, 0.6699], ["O", 0.9336, 0.7449, 0.8043], ["O", 0.3812, 0.8328, 0.9153], ["Al", 0.5064, 0.8587, 0.9444], ["Al", 0.8277, 0.0231, 0.9435], ["Al", 0.9874, 0.7389, 0.728], ["O", 0.6513, 0.3301, 0.6442], ["O", 0.9985, 0.0205, 0.6455], ["O", 0.3591, 0.7964, 0.7615], ["Y", 0.6426, 0.9387, 0.8788], ["O", 0.1868, 0.3652, 0.9628], ["O", 0.8374, 0.1831, 0.9629], ["Al", 0.2572, 0.8914, 0.6808], ["Al", 0.1148, 0.1782, 0.7995], ["Al", 0.3573, 0.4926, 0.9444], ["O", 0.6324, 0.0839, 0.8126], ["O", 0.6534, 0.3203, 0.9627], ["O", 0.9649, 0.0021, 0.9631], ["Al", 0.1266, 0.8366, 0.7968], ["Y", 0.298, 0.191, 0.7261], ["Al", 0.377, 0.4792, 0.828], ["O", 0.5082, 0.1916, 0.9187], ["O", 0.7833, 0.9314, 0.7908], ["O", 0.6058, 0.9652, 0.7259], ["O", 0.8235, 0.6669, 0.9639], ["O", 0.2625, 0.4936, 0.9097], ["O", 0.6769, 0.4385, 0.8016], ["O", 0.156, 0.5842, 0.7252], ["O", 0.3594, 0.0671, 0.6948], ["Y", 0.8737, 0.829, 0.6776], ["Y", 0.8395, 0.9844, 0.743], ["O", 0.9975, 0.3441, 0.6908], ["O", 0.0515, 0.0112, 0.8197], ["Al", 0.4349, 0.7967, 0.7277], ["O", 0.975, 0.228, 0.8086], ["O", 0.6341, 0.6719, 0.6895], ["O", 0.4449, 0.8232, 0.8543], ["O", 0.8357, 0.6558, 0.6457], ["Y", 0.1906, 0.5665, 0.6776], ["Y", 0.4811, 0.2052, 0.8018], ["O", 0.8447, 0.1694, 0.6448], ["Al", 0.8622, 0.8656, 0.8186], ["Y", 0.2674, 0.6676, 0.8815], ["Y", 0.7666, 0.4233, 0.7584], ["Al", 0.5109, 0.6471, 0.6599], ["O", 0.8539, 0.5534, 0.7185], ["O", 0.8028, 0.2321, 0.7464], ["O", 0.3611, 0.5123, 0.6857], ["O", 0.3635, 0.8084, 0.6929], ["Y", 0.8339, 0.4283, 0.6765], ["Y", 0.042, 0.3543, 0.74], ["Y", 0.9715, 0.6964, 0.9306], ["O", 0.3506, 0.1981, 0.644], ["O", 0.2096, 0.2298, 0.8748], ["O", 0.481, 0.4948, 0.8614], ["Al", 0.3337, 0.3957, 0.8871], ["O", 0.0798, 0.8157, 0.6952], ["O", 0.4784, 0.9863, 0.9655], ["O", 0.3649, 0.6674, 0.642], ["O", 0.4843, 0.6654, 0.7363], ["O", 0.157, 0.8348, 0.9629], ["O", 0.4272, 0.4015, 0.9191], ["O", 0.6568, 0.0219, 0.9246], ["O", 0.1686, 0.3328, 0.6437], ["Al", 0.1702, 0.6504, 0.7629], ["O", 0.3053, 0.988, 0.8033], ["O", 0.0369, 0.5642, 0.8985], ["O", 0.6554, 0.8259, 0.6442], ["O", 0.5071, 0.0352, 0.6446], ["O", 0.2017, 0.839, 0.6442], ["Al", 0.809, 0.5816, 0.8233], ["O", 0.8656, 0.0379, 0.6938], ["Y", 0.0193, 0.361, 0.9275], ["Al", 0.6678, 0.1973, 0.9323], ["Al", 0.4955, 0.3211, 0.9438], ["O", 0.8831, 0.4894, 0.8443], ["O", 0.2142, 0.4933, 0.7743], ["Al", 0.626, 0.1388, 0.7315], ["Y", 0.3048, 0.9912, 0.9294], ["O", 0.9796, 0.4931, 0.773], ["O", 0.1731, 0.2196, 0.692], ["O", 0.9294, 0.1093, 0.911], ["O", 0.9999, 0.5066, 0.9611], ["O", 0.425, 0.4165, 0.7458], ["O", 0.4945, 0.4796, 0.9668], ["Al", 0.0076, 0.1896, 0.6708], ["Al", 0.6601, 0.6276, 0.8768], ["O", 0.4686, 0.6205, 0.8023], ["Y", 0.6567, 0.0071, 0.6743], ["Al", 0.3987, 0.5461, 0.7672], ["O", 0.5352, 0.2041, 0.7546], ["O", 0.0852, 0.1588, 0.759], ["O", 0.1041, 0.7831, 0.7583]]}, "structure_after_r2scan": {"lattice_angstrom": [[9.228, 5.328, 0.0], [-9.228, 5.328, 0.0], [0.0, 0.0, 45.123]], "sites_fractional": [["Si", 0.0017, 0.5015, 0.6077], ["Si", 0.1724, 0.8342, 0.6088], ["Si", 0.0004, 0.0018, 0.609], ["Si", 0.1664, 0.3331, 0.6067], ["Si", 0.338, 0.6666, 0.6064], ["Si", 0.334, 0.169, 0.6071], ["Si", 0.4976, 0.4949, 0.6046], ["Si", 0.6656, 0.8319, 0.6066], ["Si", 0.4994, 0.0058, 0.6081], ["Si", 0.6642, 0.332, 0.6075], ["Si", 0.834, 0.6636, 0.609], ["Si", 0.8341, 0.1661, 0.6079], ["C", 0.1693, 0.6668, 0.5939], ["C", 0.3337, 0.0026, 0.5937], ["C", 0.1663, 0.1664, 0.5938], ["C", 0.3321, 0.4983, 0.592], ["C", 0.5013, 0.8377, 0.5938], ["C", 0.5004, 0.3313, 0.5922], ["C", 0.667, 0.6655, 0.5937], ["C", 0.8332, 0.999, 0.594], ["C", 0.6685, 0.1677, 0.5939], ["C", 0.8331, 0.4983, 0.5941], ["C", 0.0019, 0.8339, 0.5956], ["C", 0.9999, 0.3332, 0.5939], ["Si", 0.167, 0.6666, 0.5519], ["Si", 0.3333, 0.0005, 0.5518], ["Si", 0.1664, 0.1661, 0.5517], ["Si", 0.3323, 0.4993, 0.5509], ["Si", 0.5002, 0.8346, 0.5517], ["Si", 0.5002, 0.3326, 0.551], ["Si", 0.6672, 0.6666, 0.5516], ["Si", 0.8332, 0.9996, 0.5518], ["Si", 0.6671, 0.1668, 0.5518], ["Si", 0.8331, 0.4995, 0.552], ["Si", 0.0005, 0.8336, 0.5527], ["Si", 0.9997, 0.3332, 0.5518], ["C", 0.1667, 0.5, 0.5377], ["C", 0.3333, 0.8333, 0.5377], ["C", 0.1667, 1.0, 0.5377], ["C", 0.3333, 0.3333, 0.5377], ["C", 0.5, 0.6667, 0.5377], ["C", 0.5, 0.1667, 0.5377], ["C", 0.6667, 0.5, 0.5377], ["C", 0.8333, 0.8333, 0.5377], ["C", 0.6667, 1.0, 0.5377], ["C", 0.8333, 0.3333, 0.5377], ["C", 0.0, 0.6667, 0.5377], ["C", 0.0, 0.1667, 0.5377], ["Si", 0.1667, 0.5, 0.4957], ["Si", 0.3333, 0.8333, 0.4957], ["Si", 0.1667, 1.0, 0.4957], ["Si", 0.3333, 0.3333, 0.4957], ["Si", 0.5, 0.6667, 0.4957], ["Si", 0.5, 0.1667, 0.4957], ["Si", 0.6667, 0.5, 0.4957], ["Si", 0.8333, 0.8333, 0.4957], ["Si", 0.6667, 1.0, 0.4957], ["Si", 0.8333, 0.3333, 0.4957], ["Si", 0.0, 0.6667, 0.4957], ["Si", 0.0, 0.1667, 0.4957], ["C", 0.1667, 0.6667, 0.4817], ["C", 0.3333, 0.0, 0.4817], ["C", 0.1667, 0.1667, 0.4817], ["C", 0.3333, 0.5, 0.4817], ["C", 0.5, 0.8333, 0.4817], ["C", 0.5, 0.3333, 0.4817], ["C", 0.6667, 0.6667, 0.4817], ["C", 0.8333, 0.0, 0.4817], ["C", 0.6667, 0.1667, 0.4817], ["C", 0.8333, 0.5, 0.4817], ["C", 0.0, 0.8333, 0.4817], ["C", 0.0, 0.3333, 0.4817], ["Si", 0.1667, 0.6667, 0.4399], ["Si", 0.3333, 0.0, 0.4399], ["Si", 0.1667, 0.1667, 0.4399], ["Si", 0.3333, 0.5, 0.4399], ["Si", 0.5, 0.8333, 0.4399], ["Si", 0.5, 0.3333, 0.4399], ["Si", 0.6667, 0.6667, 0.4399], ["Si", 0.8333, 0.0, 0.4399], ["Si", 0.6667, 0.1667, 0.4399], ["Si", 0.8333, 0.5, 0.4399], ["Si", 0.0, 0.8333, 0.4399], ["Si", 0.0, 0.3333, 0.4399], ["C", 1.0, 0.5, 0.4261], ["C", 0.1667, 0.8333, 0.4261], ["C", 0.0, 0.0, 0.4261], ["C", 0.1667, 0.3333, 0.4261], ["C", 0.3333, 0.6667, 0.4261], ["C", 0.3333, 0.1667, 0.4261], ["C", 0.5, 0.5, 0.4261], ["C", 0.6667, 0.8333, 0.4261], ["C", 0.5, 1.0, 0.4261], ["C", 0.6667, 0.3333, 0.4261], ["C", 0.8333, 0.6667, 0.4261], ["C", 0.8333, 0.1667, 0.4261], ["Si", 1.0, 0.5, 0.3841], ["Si", 0.1667, 0.8333, 0.3841], ["Si", 0.0, 0.0, 0.3841], ["Si", 0.1667, 0.3333, 0.3841], ["Si", 0.3333, 0.6667, 0.3841], ["Si", 0.3333, 0.1667, 0.3841], ["Si", 0.5, 0.5, 0.3841], ["Si", 0.6667, 0.8333, 0.3841], ["Si", 0.5, 1.0, 0.3841], ["Si", 0.6667, 0.3333, 0.3841], ["Si", 0.8333, 0.6667, 0.3841], ["Si", 0.8333, 0.1667, 0.3841], ["C", 0.1667, 0.6667, 0.3701], ["C", 0.3333, 0.0, 0.3701], ["C", 0.1667, 0.1667, 0.3701], ["C", 0.3333, 0.5, 0.3701], ["C", 0.5, 0.8333, 0.3701], ["C", 0.5, 0.3333, 0.3701], ["C", 0.6667, 0.6667, 0.3701], ["C", 0.8333, 0.0, 0.3701], ["C", 0.6667, 0.1667, 0.3701], ["C", 0.8333, 0.5, 0.3701], ["C", 0.0, 0.8333, 0.3701], ["C", 0.0, 0.3333, 0.3701], ["H", 0.1667, 0.6667, 0.3464], ["H", 0.3333, 0.0, 0.3464], ["H", 0.1667, 0.1667, 0.3464], ["H", 0.3333, 0.5, 0.3464], ["H", 0.5, 0.8333, 0.3464], ["H", 0.5, 0.3333, 0.3464], ["H", 0.6667, 0.6667, 0.3464], ["H", 0.8333, 0.0, 0.3464], ["H", 0.6667, 0.1667, 0.3464], ["H", 0.8333, 0.5, 0.3464], ["H", 0.0, 0.8333, 0.3464], ["H", 0.0, 0.3333, 0.3464], ["Si", 0.9997, 0.5013, 0.9977], ["Si", 0.1634, 0.832, 0.9993], ["Si", 0.9933, 0.9989, 0.9985], ["Si", 0.1689, 0.3357, 0.9995], ["Si", 0.3398, 0.6647, 0.9994], ["Si", 0.3319, 0.1658, 0.0001], ["Si", 0.5015, 0.4973, 0.0026], ["Si", 0.6672, 0.8369, 0.0004], ["Si", 0.4946, 0.9976, 0.0014], ["Si", 0.6663, 0.3319, 0.0001], ["Si", 0.8304, 0.6665, 0.9992], ["Si", 0.8329, 0.1696, 0.0003], ["C", 0.1694, 0.666, 0.0119], ["C", 0.3294, 0.9987, 0.0141], ["C", 0.1644, 0.1661, 0.0125], ["C", 0.3341, 0.499, 0.0146], ["C", 0.4993, 0.8329, 0.0143], ["C", 0.5006, 0.3304, 0.0149], ["C", 0.666, 0.6689, 0.0138], ["C", 0.8316, 0.0026, 0.0143], ["C", 0.6649, 0.1655, 0.0137], ["C", 0.8331, 0.4995, 0.013], ["C", 0.998, 0.8338, 0.0132], ["C", 0.0009, 0.3353, 0.0128], ["Si", 0.1672, 0.6663, 0.0549], ["Si", 0.332, 0.9996, 0.0558], ["Si", 0.1659, 0.1662, 0.0551], ["Si", 0.333, 0.4999, 0.0561], ["Si", 0.4996, 0.8328, 0.056], ["Si", 0.5002, 0.3324, 0.0562], ["Si", 0.6669, 0.6676, 0.0558], ["Si", 0.833, 0.0004, 0.0558], ["Si", 0.6665, 0.1665, 0.0558], ["Si", 0.8335, 0.4998, 0.0552], ["Si", 0.9997, 0.8336, 0.0552], ["Si", 0.0002, 0.3338, 0.0553], ["C", 0.1667, 0.5, 0.0696], ["C", 0.3333, 0.8333, 0.0696], ["C", 0.1667, 1.0, 0.0696], ["C", 0.3333, 0.3333, 0.0696], ["C", 0.5, 0.6667, 0.0696], ["C", 0.5, 0.1667, 0.0696], ["C", 0.6667, 0.5, 0.0696], ["C", 0.8333, 0.8333, 0.0696], ["C", 0.6667, 1.0, 0.0696], ["C", 0.8333, 0.3333, 0.0696], ["C", 0.0, 0.6667, 0.0696], ["C", 0.0, 0.1667, 0.0696], ["Si", 0.1667, 0.5, 0.1116], ["Si", 0.3333, 0.8333, 0.1116], ["Si", 0.1667, 1.0, 0.1116], ["Si", 0.3333, 0.3333, 0.1116], ["Si", 0.5, 0.6667, 0.1116], ["Si", 0.5, 0.1667, 0.1116], ["Si", 0.6667, 0.5, 0.1116], ["Si", 0.8333, 0.8333, 0.1116], ["Si", 0.6667, 1.0, 0.1116], ["Si", 0.8333, 0.3333, 0.1116], ["Si", 0.0, 0.6667, 0.1116], ["Si", 0.0, 0.1667, 0.1116], ["C", 0.1667, 0.6667, 0.1256], ["C", 0.3333, 0.0, 0.1256], ["C", 0.1667, 0.1667, 0.1256], ["C", 0.3333, 0.5, 0.1256], ["C", 0.5, 0.8333, 0.1256], ["C", 0.5, 0.3333, 0.1256], ["C", 0.6667, 0.6667, 0.1256], ["C", 0.8333, 0.0, 0.1256], ["C", 0.6667, 0.1667, 0.1256], ["C", 0.8333, 0.5, 0.1256], ["C", 0.0, 0.8333, 0.1256], ["C", 0.0, 0.3333, 0.1256], ["Si", 0.1667, 0.6667, 0.1674], ["Si", 0.3333, 0.0, 0.1674], ["Si", 0.1667, 0.1667, 0.1674], ["Si", 0.3333, 0.5, 0.1674], ["Si", 0.5, 0.8333, 0.1674], ["Si", 0.5, 0.3333, 0.1674], ["Si", 0.6667, 0.6667, 0.1674], ["Si", 0.8333, 0.0, 0.1674], ["Si", 0.6667, 0.1667, 0.1674], ["Si", 0.8333, 0.5, 0.1674], ["Si", 0.0, 0.8333, 0.1674], ["Si", 0.0, 0.3333, 0.1674], ["C", 1.0, 0.5, 0.1812], ["C", 0.1667, 0.8333, 0.1812], ["C", 0.0, 0.0, 0.1812], ["C", 0.1667, 0.3333, 0.1812], ["C", 0.3333, 0.6667, 0.1812], ["C", 0.3333, 0.1667, 0.1812], ["C", 0.5, 0.5, 0.1812], ["C", 0.6667, 0.8333, 0.1812], ["C", 0.5, 1.0, 0.1812], ["C", 0.6667, 0.3333, 0.1812], ["C", 0.8333, 0.6667, 0.1812], ["C", 0.8333, 0.1667, 0.1812], ["Si", 1.0, 0.5, 0.2232], ["Si", 0.1667, 0.8333, 0.2232], ["Si", 0.0, 0.0, 0.2232], ["Si", 0.1667, 0.3333, 0.2232], ["Si", 0.3333, 0.6667, 0.2232], ["Si", 0.3333, 0.1667, 0.2232], ["Si", 0.5, 0.5, 0.2232], ["Si", 0.6667, 0.8333, 0.2232], ["Si", 0.5, 1.0, 0.2232], ["Si", 0.6667, 0.3333, 0.2232], ["Si", 0.8333, 0.6667, 0.2232], ["Si", 0.8333, 0.1667, 0.2232], ["C", 0.1667, 0.6667, 0.2372], ["C", 0.3333, 0.0, 0.2372], ["C", 0.1667, 0.1667, 0.2372], ["C", 0.3333, 0.5, 0.2372], ["C", 0.5, 0.8333, 0.2372], ["C", 0.5, 0.3333, 0.2372], ["C", 0.6667, 0.6667, 0.2372], ["C", 0.8333, 0.0, 0.2372], ["C", 0.6667, 0.1667, 0.2372], ["C", 0.8333, 0.5, 0.2372], ["C", 0.0, 0.8333, 0.2372], ["C", 0.0, 0.3333, 0.2372], ["H", 0.1667, 0.6667, 0.2609], ["H", 0.3333, 0.0, 0.2609], ["H", 0.1667, 0.1667, 0.2609], ["H", 0.3333, 0.5, 0.2609], ["H", 0.5, 0.8333, 0.2609], ["H", 0.5, 0.3333, 0.2609], ["H", 0.6667, 0.6667, 0.2609], ["H", 0.8333, 0.0, 0.2609], ["H", 0.6667, 0.1667, 0.2609], ["H", 0.8333, 0.5, 0.2609], ["H", 0.0, 0.8333, 0.2609], ["H", 0.0, 0.3333, 0.2609], ["O", 0.1718, 0.68, 0.8072], ["O", 0.0947, 0.8869, 0.904], ["O", 0.6393, 0.192, 0.6942], ["Y", 0.0459, 0.4427, 0.8173], ["Al", 0.8514, 0.4565, 0.8843], ["Y", 0.024, 0.0212, 0.8785], ["O", 0.8769, 0.8074, 0.7291], ["O", 0.7987, 0.9659, 0.8468], ["Al", 0.3213, 0.3285, 0.6659], ["O", 0.0054, 0.5042, 0.6441], ["O", 0.8008, 0.3021, 0.907], ["O", 0.7481, 0.6804, 0.843], ["Al", 0.4948, 0.5173, 0.712], ["Al", 0.783, 0.0552, 0.814], ["O", 0.2925, 0.284, 0.8088], ["O", 0.3803, 0.6636, 0.9624], ["O", 0.4651, 0.3351, 0.6918], ["Y", 0.4226, 0.8211, 0.8068], ["O", 0.6251, 0.7375, 0.896], ["O", 0.3435, 0.1697, 0.9636], ["O", 0.7653, 0.5538, 0.8947], ["O", 0.2273, 0.4763, 0.8466], ["O", 0.4798, 0.4825, 0.6407], ["O", 0.6666, 0.8605, 0.9636], ["Al", 0.4901, 0.1892, 0.6692], ["O", 0.9288, 0.7292, 0.8057], ["O", 0.3813, 0.8251, 0.9146], ["Al", 0.5046, 0.8514, 0.9445], ["Al", 0.8263, 0.0178, 0.9436], ["Al", 0.9767, 0.7167, 0.7276], ["O", 0.6482, 0.3219, 0.6443], ["O", 0.9947, 0.0155, 0.6455], ["O", 0.3465, 0.7749, 0.7609], ["Y", 0.6247, 0.9186, 0.8791], ["O", 0.1861, 0.3608, 0.9629], ["O", 0.8316, 0.1767, 0.9627], ["Al", 0.2487, 0.8758, 0.6808], ["Al", 0.1026, 0.1577, 0.8], ["Al", 0.3565, 0.4859, 0.9443], ["O", 0.6188, 0.0621, 0.8119], ["O", 0.6519, 0.3154, 0.9629], ["O", 0.9644, 0.9999, 0.9633], ["Al", 0.1181, 0.8098, 0.7963], ["Y", 0.2945, 0.178, 0.7259], ["Al", 0.3662, 0.4577, 0.8279], ["O", 0.508, 0.183, 0.9188], ["O", 0.7732, 0.9103, 0.7914], ["O", 0.5956, 0.9467, 0.7252], ["O", 0.8225, 0.6631, 0.9638], ["O", 0.2584, 0.4796, 0.9095], ["O", 0.6701, 0.4179, 0.8021], ["O", 0.1427, 0.5605, 0.7246], ["O", 0.3516, 0.0528, 0.6943], ["Y", 0.8699, 0.8185, 0.6775], ["Y", 0.8283, 0.9624, 0.7432], ["O", 0.9886, 0.3263, 0.6903], ["O", 0.0376, 0.9976, 0.8225], ["Al", 0.4258, 0.7787, 0.7274], ["O", 0.9617, 0.2073, 0.8088], ["O", 0.6295, 0.6644, 0.6896], ["O", 0.4305, 0.8082, 0.8536], ["O", 0.8318, 0.6545, 0.6448], ["Y", 0.1833, 0.5483, 0.6773], ["Y", 0.4759, 0.1771, 0.8025], ["O", 0.8384, 0.1607, 0.6448], ["Al", 0.8528, 0.8476, 0.82], ["Y", 0.2599, 0.6522, 0.8817], ["Y", 0.7571, 0.4015, 0.7588], ["Al", 0.5067, 0.6388, 0.66], ["O", 0.8425, 0.5317, 0.7189], ["O", 0.7925, 0.211, 0.7461], ["O", 0.358, 0.5007, 0.6859], ["O", 0.3513, 0.7901, 0.693], ["Y", 0.8286, 0.4095, 0.6767], ["Y", 0.0324, 0.3307, 0.7394], ["Y", 0.9713, 0.6845, 0.9317], ["O", 0.3468, 0.1901, 0.6438], ["O", 0.2136, 0.2084, 0.8769], ["O", 0.4728, 0.4754, 0.8609], ["Al", 0.3294, 0.3801, 0.8874], ["O", 0.0709, 0.7949, 0.6951], ["O", 0.4807, 0.9833, 0.9651], ["O", 0.3612, 0.66, 0.6423], ["O", 0.4783, 0.6502, 0.7366], ["O", 0.1574, 0.8302, 0.9629], ["O", 0.4297, 0.3962, 0.919], ["O", 0.6563, 0.0119, 0.9242], ["O", 0.1663, 0.3268, 0.6438], ["Al", 0.1594, 0.6245, 0.7624], ["O", 0.2922, 0.9657, 0.8024], ["O", 0.0328, 0.5513, 0.8986], ["O", 0.6519, 0.8182, 0.644], ["O", 0.5039, 0.0288, 0.6446], ["O", 0.1975, 0.8365, 0.6439], ["Al", 0.8001, 0.5634, 0.8239], ["O", 0.8606, 0.0251, 0.6942], ["Y", 0.0163, 0.3517, 0.9283], ["Al", 0.6658, 0.1866, 0.9333], ["Al", 0.4959, 0.3146, 0.9437], ["O", 0.8757, 0.4727, 0.845], ["O", 0.206, 0.4728, 0.7733], ["Al", 0.616, 0.1199, 0.7312], ["Y", 0.3015, 0.9845, 0.9291], ["O", 0.9698, 0.4681, 0.7733], ["O", 0.1688, 0.2091, 0.6921], ["O", 0.9312, 0.1055, 0.9113], ["O", 0.9981, 0.502, 0.9612], ["O", 0.4216, 0.4019, 0.7453], ["O", 0.4922, 0.4743, 0.9667], ["Al", 0.0025, 0.1751, 0.6704], ["Al", 0.649, 0.6086, 0.8772], ["O", 0.4564, 0.6011, 0.8023], ["Y", 0.6531, 0.9961, 0.6739], ["Al", 0.3908, 0.5271, 0.7669], ["O", 0.5248, 0.1829, 0.7547], ["O", 0.0737, 0.1366, 0.7594], ["O", 0.089, 0.754, 0.7583]]}, "definitions": "The barrier for holes is the channel's valence edge less the insulator's, and that for electrons is the insulator's conduction edge less the channel's. By our own rule, the glass's valence edge passes over one filled level for every 20 anions, which in oxides usually puts it 0.2 to 0.7 eV under the highest, and with nitrogen can put it further. Its conduction edge passes over up to as many empty levels that are spread over fewer than ten atoms.", "run_times": ["r²SCAN and HSE06 on the channel's crystal (8 atoms): 8 s on 16 vCPUs (Intel Xeon).", "melt, quench and vibrations of the glass with PET-MAD, 6 runs (110 atoms): 780 to 2,327 s each on 4 vCPUs (AMD EPYC, Intel Xeon).", "r²SCAN relaxation of the glass in the DFT code, 6 runs (110 atoms): 88 to 298 s each on 16 vCPUs (AMD EPYC, Intel Xeon).", "levels of the glass in the DFT code, once with HSE06 and twice with dielectric-dependent PBE0, 6 runs (110 atoms): 151 to 569 s each on 16 vCPUs (AMD EPYC).", "melt and quench of the insulator on the channel with PET-MAD, 10 runs (285 atoms): 1,357 to 2,063 s each on 16 vCPUs (AMD EPYC, Intel Xeon).", "r²SCAN relaxation of the stack in the DFT code, 10 runs (381 atoms): 159 to 447 s each on 16 vCPUs (AMD EPYC, Intel Xeon)."]}